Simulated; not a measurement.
{"formula": "Bi3S4", "space_group": "C2/m", "property": "electric field gradients and quadrupole couplings", "method": {"name": "r²SCAN+rVV10", "program": "dft", "known_error": "In our tests on 74 crystals, 83 quadrupole couplings of various elements lay typically 10% from the measured ones, and within 25% four times in five, though small ones can be far off."}, "notes": ["The gradients are for atoms at rest. Vzz is the tensor's principal value of largest size. A coupling is the size of eQVzz/h, for the isotope's tabulated quadrupole moment Q (Stone, IAEA, INDC(NDS)-0833, 2021, and for Bi arXiv:2503.19488). A site's number counts its element's sites in the structure's order. The gradients are calculated with harder PAW data than usual, which can change the gradients at elements other than Bi by about a tenth.", "Spin–orbit coupling is left out, which can move the gradients at and beside Bi. In our tests it moved some heavy elements' by next to nothing, and Bi's in Bi₂Se₃ by over half."], "caution": "Some of these results are doubtful; see the notes after them.", "structure": {"cell": {"a": 14.834, "b": 3.961, "c": 7.173, "beta": 113.12}, "sites": [["Bi", "2a", 0, 0, 0], ["Bi", "4i", 0.2736, 0, 0.2846], ["S", "4i", 0.1274, 0, 0.4507], ["S", "4i", 0.3691, 0, 0.0125]], "relaxed_in": "r²SCAN+rVV10", "starting_structure": "a calculated one from the Alexandria database"}, "values": {"sites": {"Bi1": {"Vzz_1e21_V_per_m2": -55.9, "asymmetry": 0.08, "Vzz_axis": "at 81° to its shortest bond (to S)", "isotope": "209Bi", "quadrupole_coupling_size_MHz": 570, "highest_NQR_line_MHz": 95.0}, "Bi2": {"Vzz_1e21_V_per_m2": -19.5, "asymmetry": 0.58, "Vzz_axis": "along b", "isotope": "209Bi", "quadrupole_coupling_size_MHz": 199, "highest_NQR_line_MHz": 32.2}, "S1": {"Vzz_1e21_V_per_m2": -5.08, "asymmetry": 0.87, "isotope": "33S", "quadrupole_coupling_size_MHz": 8.52, "highest_NQR_line_MHz": 4.76}, "S2": {"Vzz_1e21_V_per_m2": -3.12, "asymmetry": 0.69, "isotope": "33S", "quadrupole_coupling_size_MHz": 5.23, "highest_NQR_line_MHz": 2.82}}}, "ground_state": {"method": "r²SCAN+rVV10", "program": "dft", "energy_above_hull_meV_per_atom": 141, "magnetic_order": "none"}, "notes_on_the_results": {"notes": ["By Löwdin's projections, Bi1's p orbital along the axis of Vzz holds 0.94 electrons, and the two across it 0.70 each on average; Bi2's p orbital along the axis of Vzz holds 0.80 electrons, and the two across it 0.73 each on average. These counts move charge from anions to cations, so they compare only between sites with like neighbours, and to about 0.03 electron. In our tests such counts followed large changes of a gradient, but not always those of about 10%.", "At S1 and S2, a coarser mesh of k-points may change the gradient by up to a quarter, or by 0.04 × 10²¹ V/m² where it is small.", "Where the asymmetry is near 1, Vzz's sign and axis say little.", "The remaining notes are on the crystal's structure and ground state.", "Another structure of this formula, one built by analogy with a form of Bi₃Se₄, in space group R-3m, lies 28 meV per atom below the crystal.", "Spin–orbit coupling takes the ground state's density of states at the Fermi level from 0.29 to 0.42 per eV per atom."]}, "run_times": {"this_property": ["r²SCAN+rVV10 single point with electric field gradients, 2 runs (7 atoms, 800 eV cutoff): 27 s (1,024 k-points) and 63 s (2,160 k-points) on 16 vCPUs (AMD EPYC).", "r²SCAN+rVV10 single point (7 atoms, 480 k-points): 13 s on 16 vCPUs (AMD EPYC).", "Together these used 27 vCPU-minutes."]}}